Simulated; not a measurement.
{"formula": "GdYCBr2", "space_group": "P3m1", "property": "magnetic ordering temperature, exchange couplings and magnons", "method": {"name": "r²SCAN+rVV10 fit to collinear orders' energies, with a classical Monte Carlo", "program": "The DFT code and UppASD 6.0.2", "known_error": "Our tests had too few crystals with such spins to give its error."}, "notes": ["These values belong to the calculated collinear order, which may well not be the real one, and another order would have others.", "The couplings are from the energies of collinear orders, with the relaxed crystal held. 14 runs were made, in cells of up to 20 atoms. The k-meshes have 48 to 144 points.", "The Curie–Weiss temperature is much rougher than an ordering temperature, and can have the wrong sign where couplings compete.", "A coupling's neighbours are the number of such pairs that an atom of its first site has, on average.", "With the same couplings, quantum spins S would have mean-field and Curie–Weiss temperatures (S + 1)/S times as large as these classical ones.", "The model leaves out the spins' dipolar energy, which matters where they order at a few kelvin.", "The remaining notes are on the crystal's structure and ground state.", "r²SCAN+rVV10 can choose the wrong magnetic order, or give one to a crystal that really has none."], "caution": "Some of these results are doubtful; see the notes after them.", "structure": {"cell": {"a": 3.771, "c": 9.76}, "sites": [["Gd", "1a", 0, 0, 0], ["Y", "1b", "1/3", "2/3", 0.2758], ["C", "1c", "2/3", "1/3", 0.1389], ["Br", "1a", 0, 0, 0.4711], ["Br", "1b", "1/3", "2/3", 0.8002]], "relaxed_in": "r²SCAN+rVV10", "starting_structure": "a calculated one from the Open Quantum Materials Database"}, "values": {"curie_temperature_K": 3.1, "mean_field_temperature_K": 8.0, "curie_weiss_temperature_K": 8.0, "model_keeps_the_order": true, "magnon_bandwidth_meV": 1.0, "mean_spins_with_what_they_induce_μB": {"Gd": 7.0}, "chief_couplings": [{"pair": "Gd–Gd", "distance_Å": 3.77, "neighbours": 6, "J_meV": 0.4}, {"pair": "Gd–Gd", "distance_Å": 6.53, "neighbours": 6, "J_meV": -0.06}]}, "ground_state": {"method": "r²SCAN+rVV10", "program": "dft", "energy_above_hull_meV_per_atom": 8, "magnetic_order": "ferromagnetic", "kind_of_order_is_decided_in_this_method": false}, "notes_on_the_results": {"notes": ["They are fitted to E = −Σ J e·e over pairs of unit vectors, so a positive J favours parallel spins. There are 4 couplings, out to 9.8 Å, which take in those of longer bonds. Of the couplings, 2 are too small to tell from none, and taken as none. The fit misses the energies by 0.04 meV per spin, where those energies span 1.5 meV per spin. So large a misfit could hide weak couplings that matter, so the results are rough.", "All of one atom's couplings add up to: Gd +2.08 meV.", "In the model this order is stable against every small turn, so no spiral, canting or other order lies lower.", "In one direction its order has next to no stiffness, since its layers or chains are hardly coupled or since couplings cancel, and a lone layer or chain of such spins never quite orders. So the Monte Carlo's figure is only an estimate: the temperature at which the order spreads across the finite sample that was simulated, or across one of its layers. Whether and where the real crystal orders would depend on its anisotropy and on quantum fluctuations, which are left out.", "The magnons are from linear spin-wave theory without anisotropy, and some spins twist almost freely, at least in one direction, so no stiffness is given for the long waves.", "The remaining notes are on the crystal's structure and ground state.", "The magnetic order is undecided, since the lowest states are too close to rank with confidence.", "The gap depends on the order: in r²SCAN+rVV10 and on the same k-points, another state, with opposed spins and no net moment, has a gap that is 0.06 eV wider.", "At its size, the gap in r²SCAN+rVV10 is typically 20 to 40% too narrow, by our tests, and can be under half the real one."]}, "run_times": {"this_property": ["r²SCAN+rVV10 single point, 12 runs (spin-polarised): from 6 s (10 atoms, 96 k-points) to 33 s (20 atoms, 48 k-points) on 16 vCPUs, summing to 3.5 min.", "r²SCAN+rVV10 single point, 2 runs (10 atoms, 144 k-points, spin-polarised): 13 to 27 s each on 4 vCPUs.", "UppASD, classical Heisenberg Monte Carlo temperature scan with the model's ground state and spin waves (1 spin and 6 couplings per cell, supercells of some thousands of spins): 25 s on 16 vCPUs (AMD EPYC).", "Together these used 65 vCPU-minutes."]}}